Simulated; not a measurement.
{"formula": "K3La2YS6", "space_group": "C2/m", "property": "refractive index and optical absorption", "method": {"name": "r²SCAN+rVV10 by independent particles, moved to HSE06's gap, without excitons, local fields, phonons or spin–orbit coupling", "program": "dft", "known_error": "In our tests on 54 crystals with direct gaps over 1.2 eV, it missed the refractive index measured below the gap by 3% on average, while Abbe numbers were about a quarter too high, and absorption near the edge was often only half the measured."}, "notes": ["r²SCAN+rVV10 misplaces the f levels of La, so the transitions from or to them are unreliable.", "The onsets share the error of HSE06's gap. In our tests on 150 semiconductors to which it gave 1 to 4 eV, HSE06 missed the measured gap by 0.3 eV on average, and was up to about 1 eV too narrow in ionic ones.", "Coordinates of k are in the reciprocal axes of the conventional cell.", "The remaining notes are on the crystal's structure and ground state.", "The gap in r²SCAN+rVV10 is typically 20 to 30% too narrow, by our tests."], "values": {"refractive_index_at_long_wavelengths": 2.14, "electronic_permittivity": 4.57, "refractive_index_at_589_nm": 2.24, "refractive_index_at_589_nm_by_polarisation": {"perpendicular to the ab plane": 2.14, "along a": 2.28, "along b": 2.28}, "birefringence_at_long_wavelengths": 0.11, "birefringence_at_589_nm": 0.135, "abbe_number": 15, "onset_of_direct_absorption_at_1_per_μm_eV": 3.76, "onset_above_band_gap_eV": 0.34, "onset_of_direct_absorption_at_10_per_μm_eV": 3.9, "direct_absorption_at_589_nm_per_μm": 0, "efficiency_of_an_ideal_solar_cell_0.5_μm_thick_by_direct_absorption_percent": 0.4}, "structure": {"cell": {"a": 7.259, "b": 12.575, "c": 7.657, "beta": 108.45}, "sites": [["K", "2a", 0, 0, 0], ["K", "4g", 0, 0.3326, 0], ["La", "4h", 0, 0.1665, 0.5], ["Y", "2d", 0, 0.5, 0.5], ["S", "4i", 0.2487, 0, 0.709], ["S", "8j", 0.2303, 0.3394, 0.7093]], "relaxed_in": "r²SCAN+rVV10", "starting_structure": "a calculated one from the Alexandria database"}, "ground_state": {"method": "r²SCAN+rVV10", "program": "dft", "energy_above_hull_meV_per_atom": 7, "magnetic_order": "none"}, "notes_on_the_results": {"notes": ["Every transition is moved up by 0.59 eV, which makes the least direct gap 3.63 eV, as in HSE06. The band gap in HSE06 is 3.42 eV, and without phonons nothing is absorbed between the two.", "The transition across r²SCAN+rVV10's least direct gap, at the zone-boundary point k = (0.5, 0.5, −0.5), is forbidden or nearly so: its Kane energy 2|p|²/m is under 0.01 eV. The first transition at that point whose mean Kane energy is 1 eV or more lies 0.14 eV higher.", "The polarisations' onsets lie close together: their spread, from where one reaches 1 per μm to where all do, is 0.07 eV.", "Up to 11 eV, the mean ε₂, smoothed by 0.1 eV, has peaks of 5.1 at 4.5 eV, 5.4 at 5.3 eV and 7.2 at 7.5 eV."]}, "run_times": {"this_property": ["HSE06 single point with band energies (12 atoms, 30 k-points, bands at 4 k-points): 17 s on 16 vCPUs (AMD EPYC).", "r²SCAN+rVV10 single point with independent-particle optics (12 atoms, 60 k-points, 30-point k-mesh for the optics, 137 bands, k·p interpolation between the k-points): 3.0 min on 4 vCPUs (Intel Xeon).", "r²SCAN+rVV10 single point with independent-particle optics (12 atoms, 60 k-points, 1 k-point for the optics, 55 empty bands): 62 s on 4 vCPUs (Intel Xeon).", "Together these used 21 vCPU-minutes."]}}